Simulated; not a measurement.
{"formula": "RbAg2Cl3", "space_group": "Immm", "property": "refractive index and optical absorption", "method": {"name": "r²SCAN+rVV10 by independent particles, moved to HSE06's gap, without excitons, local fields, phonons or spin–orbit coupling", "program": "dft", "known_error": "In our tests on 54 crystals with direct gaps over 1.2 eV, it missed the refractive index measured below the gap by 3% on average, while Abbe numbers were about a quarter too high, and absorption near the edge was often only half the measured."}, "notes": ["The onsets share the error of HSE06's gap. In our tests on 80 compounds of Cu or Ag, HSE06 missed the measured gap by 0.35 eV on average, and was usually too narrow.", "The remaining notes are on the crystal's structure and ground state.", "r²SCAN+rVV10 puts Cu's and Ag's filled d levels too high, so such a compound's gap is typically 1 to 2 eV too narrow, and can close."], "values": {"refractive_index_at_long_wavelengths": 1.83, "electronic_permittivity": 3.36, "refractive_index_at_589_nm": 1.87, "refractive_index_at_589_nm_by_polarisation": {"along a": 1.81, "along b": 1.9, "along c": 1.91}, "birefringence_at_long_wavelengths": 0.084, "birefringence_at_589_nm": 0.097, "abbe_number": 30, "onset_of_direct_absorption_at_1_per_μm_eV": 4.04, "onset_above_band_gap_eV": 1.23, "onset_of_direct_absorption_at_10_per_μm_eV": 4.94, "direct_absorption_at_589_nm_per_μm": 0, "efficiency_of_an_ideal_solar_cell_0.5_μm_thick_by_direct_absorption_percent": 0.1}, "structure": {"cell": {"a": 4.072, "b": 5.472, "c": 13.862}, "sites": [["Rb", "2a", 0, 0, 0], ["Ag", "4i", 0, 0, 0.3145], ["Cl", "2c", 0.5, 0.5, 0], ["Cl", "4j", 0.5, 0, 0.1905]], "relaxed_in": "r²SCAN+rVV10", "starting_structure": "a calculated one, made by putting other elements into a structure from the Materials Project or the Crystallography Open Database and relaxing it with the learned potential PET-OMat"}, "ground_state": {"method": "r²SCAN+rVV10", "program": "dft", "energy_above_hull_meV_per_atom": 14, "magnetic_order": "none"}, "notes_on_the_results": {"notes": ["Every transition is moved up by 1.07 eV, which makes the least direct gap 3.74 eV, as in HSE06. The band gap in HSE06 is 2.81 eV, and without phonons nothing is absorbed between the two.", "The transition across r²SCAN+rVV10's least direct gap, at Γ, is weak: its Kane energy 2|p|²/m is 0.57 eV, as a mean over polarisations (1.7 along a, 0.00 along b and 0.00 along c). The first transition at that point whose mean Kane energy is 1 eV or more lies 0.32 eV higher.", "Some polarisation reaches 1 per μm at 3.78 eV, and at 4.51 eV all of them do, a spread of 0.74 eV. By axis, it is first reached at 3.78 eV along a, 4.51 eV along b and 4.05 eV along c.", "Up to 11 eV, the mean ε₂, smoothed by 0.1 eV, has peaks of 2.8 at 7.3 eV, 3.3 at 8.2 eV and 3.9 at 9.8 eV.", "Sunlight (AM1.5G) offers 3.0 mA/cm² above the band gap of 2.81 eV, of which a film 500 nm thick on a mirror, with no reflection at its front, absorbs 0.1 by direct transitions. With only the radiative loss of a perfect absorber with that gap, a film's efficiency would be 0.1%. With so indirect a gap a real film also absorbs with a phonon's help, as silicon does, and could be far more efficient."]}, "run_times": {"this_property": ["HSE06 single point with band energies (6 atoms, 72 k-points, bands at 1 k-point): 12 s on 16 vCPUs (Intel Xeon).", "r²SCAN+rVV10 single point with independent-particle optics (6 atoms, 135 k-points, 63 bands, k·p interpolation between the k-points): 17 s on 4 vCPUs (AMD EPYC).", "r²SCAN+rVV10 single point with independent-particle optics (6 atoms, 135 k-points, 1 k-point for the optics, 13 empty bands): 10 s on 4 vCPUs (AMD EPYC).", "Together these used 5.0 vCPU-minutes."]}}